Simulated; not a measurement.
{"formula": "CuTeF6", "space_group": "Cc", "property": "magnetic ground state among collinear orders", "method": {"name": "r²SCAN+U (U = 3 eV on Cu)", "program": "dft", "known_error": "It can choose the wrong order, or give one to a crystal that really has none, and on three antiferromagnets of divalent Cu in our tests, r²SCAN with a U made the strongest coupling 1.3 to 1.9 times the measured one. Its competing phases and elements may have used any of our builds. Put on one zero, their energies agreed within 0.13 meV per atom in nine of ten, but about one magnetic run in fifty ended in another state."}, "notes": ["The moments are spins alone, and a site's is that within a sphere whose radius is about 0.4 of its atom's shortest bond.", "A label such as F5 counts that element's sites, in the structure's order.", "The values with spin–orbit coupling rest on a further run, with no atom moved and the spins started along c. All the others leave it out.", "In our tests on five chlorides and bromides, the gap in r²SCAN with a U was up to 1.5 eV too narrow. We have tested no fluoride, whose gap may be several eV too narrow.", "With a U, an order of the d orbitals can distort a crystal far more than it really does."], "caution": "Some of these results are doubtful; see the notes after them.", "structure": {"cell": {"a": 4.811, "b": 9.146, "c": 10.685, "beta": 102.46}, "sites": [["Cu", "4a", 0, 0.055, 0], ["Te", "4a", 0.1581, 0.276, 0.7473], ["F", "4a", 0.0524, 0.2451, 0.3165], ["F", "4a", 0.1515, 0.0783, 0.8473], ["F", "4a", 0.2182, 0.4357, 0.9072], ["F", "4a", 0.2283, 0.1443, 0.617], ["F", "4a", 0.2625, 0.1881, 0.0818], ["F", "4a", 0.2891, 0.4323, 0.6419]], "relaxed_in": "r²SCAN+U (U = 3 eV on Cu)", "starting_structure": "a calculated one from the Alexandria database"}, "values": {"magnetic_order": "antiferromagnetic", "kind_of_order_is_decided_in_this_method": true, "net_moment_μB_per_formula_unit": 0.0, "site_moments_μB": {"Cu": [0.77, -0.77], "F5": [0.05, -0.05], "F3": [0.04, -0.04], "F2": [0.04, -0.04]}, "with_spin_orbit": {"sizes_of_spin_moments_μB": {"Cu": 0.77}}, "without_it_on_the_same_k_points": {"sizes_of_spin_moments_μB": {"Cu": 0.77}}, "list_of_orders": [{"order": "the ground state's order (spins opposed in none of the Cu–Cu pairs at 4.81 Å, none at 5.17 Å and all at 5.44 Å)", "energy_meV_per_magnetic_atom": -1.9}, {"order": "spins opposed in none of the Cu–Cu pairs at 4.81 Å, all at 5.17 Å and all at 5.44 Å", "energy_meV_per_magnetic_atom": -1.9}, {"order": "spins opposed in all of the Cu–Cu pairs at 4.81 Å, half at 5.17 Å and none at 5.44 Å", "energy_meV_per_magnetic_atom": -1.8}, {"order": "spins opposed in none of the Cu–Cu pairs at 4.81 Å, all at 5.17 Å and half at 5.44 Å", "energy_meV_per_magnetic_atom": -1.3}, {"order": "parallel spins", "energy_meV_per_magnetic_atom": 0}]}, "ground_state": {"method": "r²SCAN+U", "program": "dft", "energy_above_hull_meV_per_atom": 65}, "notes_on_the_results": {"notes": ["By their coarse meshes of k-points, the list's energies can be several meV off.", "The crystal's relaxation moved far from the starting structure.", "The crystal's relaxation began in space group P-31c with 16 atoms in the primitive cell, and didn't keep that symmetry.", "Spins are parallel out to 5.17 Å, and opposed in all of the Cu–Cu pairs at 5.44 Å and in all at 6.45 Å. The spins form alternating (001) layers, 5.2 Å apart.", "This is the lowest state found from 15 collinear starts. The list's distances and energies, per Cu, are from rougher runs with fewer k-points, on the structure relaxed from parallel spins. With the full k-points, and relaxed only where that promised a gain, this state lies 1.9 meV per Cu below parallel spins. Relaxing this order promised next to no gain, so its structure is the one to which the parallel start relaxed. The list leaves out further states, from −1.1 up.", "The electrons with a U may settle in several states, and this is the lowest that a search found in this cell. The orbitals with a U have less symmetry than the starting structure, and the atoms were free to follow. A run that starts from free atoms' orbitals, with high parallel spins, ends instead in a metal. That lies 42 meV per atom above the lowest state that a search of the orbitals finds, with both on a starting guess that a learned potential had relaxed and DFT hadn't."]}}